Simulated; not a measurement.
{"formula": "Mn3Sn", "space_group": "P6_3/mmc", "property": "the elastic constants, and the bulk, shear and Young's moduli, in a hybrid", "method": {"name": "small strains in a hybrid, starting from the crystal as relaxed in HSEsol", "program": "dft", "run_in": "HSEsol", "in_general": "The crystal is strained slightly along each independent direction, in the hybrid that relaxed it and its own magnetic order. Each cell's atoms are relaxed on a coarse k-mesh, and r²SCAN's change of stress on a fine one corrects for that, except in a magnetic or correlated insulator, or where a strain nearly closes r²SCAN's gap. The moduli are Hill's means at 0 K. The DFT code relaxes the crystal and each strained cell's atoms, and gives the stresses. Our own scripts combine them and fit the constants.", "caveats": ["Real crystals have a little extra Mn on the Sn sites. This is the ideal Mn₃Sn."]}, "caution": "Some of these results are doubtful; see the notes after them.", "structure": {"cell": {"a": 5.876, "c": 4.712}, "sites": [["Mn", "6h", 0.8365, 0.673, 0.25], ["Sn", "2c", "1/3", "2/3", 0.25]], "relaxed_in": "HSEsol", "starting_structure": "a measured one from the Crystallography Open Database"}, "values": {"bulk_modulus_in_GPa": 71, "shear_modulus_in_GPa": 41, "Young's_modulus_in_GPa": 104}, "notes_on_the_results": {"notes": ["The DFT code strained the relaxed crystal in HSEsol. Its largest moment is 4.29 μB. Its stresses are corrected for a coarse k-mesh by runs of r²SCAN. r²SCAN has next to no gap there, so that correction is rough. HSE06 is poor for d metals. In a magnetic alloy or element, HSEsol has several states of the d orbitals, and one of lower symmetry may lie below this one. In our tests in HSE06 one did in four of eight such metals, by 0.04 to 0.21 eV per atom.", "Elastic constants in GPa (atoms relaxed under strains of about 2%, x along a and y in the plane of a and b, averaged over magnetic domains): C₁₁ = 123, C₁₂ = 37.9, C₁₃ = 47.5, C₃₃ = 125, C₄₄ = 42.3.", "A polycrystal, by Hill's mean: bulk modulus 70.6 GPa, shear modulus 41.2 GPa, Young's modulus 104 GPa, Poisson's ratio 0.26.", "With 30 k-points on the coarse mesh in place of 18, the bulk and shear moduli are 69.6 and 42.9 GPa, and single strains' stiffnesses move by up to 19%.", "Held at the hybrid's lattice and not its own, and with its atoms relaxed, r²SCAN gives a bulk modulus of 56.8 GPa and a shear modulus of 36.4 GPa."], "on_the_method": {"caveats": ["The DFT code strained the relaxed crystal in HSEsol. Its largest moment is 4.29 μB. Its stresses are corrected for a coarse k-mesh by runs of r²SCAN.", "With 30 k-points on the coarse mesh in place of 18, the bulk and shear moduli are 69.6 and 42.9 GPa, and single strains' stiffnesses move by up to 19%.", "r²SCAN has next to no gap there, so that correction is rough. HSE06 is poor for d metals. In a magnetic alloy or element, HSEsol has several states of the d orbitals, and one of lower symmetry may lie below this one. In our tests in HSE06 one did in four of eight such metals, by 0.04 to 0.21 eV per atom."]}}, "run_times": {"this_calculation": ["r²SCAN relaxation in a fixed cell for the elastic constants, 7 runs (16 atoms, 720 k-points, spin-polarised, 4 steps): 8.0 to 19 min each on 16 vCPUs, summing to 96 min.", "HSEsol relaxation in a fixed cell for the elastic constants, 7 runs (16 atoms, 18 k-points, spin-polarised): from 4.6 min (4 steps) to 15 min (5 steps) on 16 vCPUs, summing to 57 min.", "r²SCAN single point for the elastic constants, 13 runs (16 atoms, spin-polarised): from 36 s (18 k-points) to 75 s (30 k-points) on 4 vCPUs (Intel Xeon), summing to 11 min.", "r²SCAN single point for the elastic constants, 7 runs (16 atoms, 720 k-points, spin-polarised): 95 s to 5.5 min each on 16 vCPUs, summing to 22 min.", "HSEsol single point for the elastic constants, 6 runs (16 atoms, 30 k-points, spin-polarised): 3.8 to 7.9 min each on 16 vCPUs, summing to 37 min.", "Together these used 57 vCPU-hours."]}}